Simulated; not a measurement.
{"formula": "HfAs8O18", "space_group": "C2/c", "property": "point defect", "of": {"defect": "O vacancy", "site": ["O", "8f", 0.0458, 0.4593, 0.1542]}, "method": {"name": "r²SCAN supercell at one k-point, searched from several starting structures in PBEsol, corrected for its size, and set against HSE06's band edges", "program": "VASP 6.6.1, with our DFT code for the band edges and the permittivity, and pydefect 0.10.1 for the correction", "known_error": "Seven anion vacancies' levels were 0.6 eV from measured ones on average; formation energies were 0.5 eV off for Schottky and Frenkel pairs, nearly all in halides, and a like calculation of neutral oxygen vacancies was 0.8 eV off."}, "notes": ["The remaining notes are on the crystal's structure and ground state.", "The gap in r²SCAN is typically 20 to 30% too narrow, by our tests."], "caution": "Some of these results are doubtful; see the notes after them.", "values": {"host_band_gap_eV": 5.14, "stable_charges": [2, 0], "further_charges_may_be_stable": true, "transition_levels": [{"charges": "+2/0", "above_valence_band_eV": 1.21, "below_conduction_band_eV": 3.94}], "formation_energy_with_fermi_level_at_valence_band_top_eV": {"+2": -1.65, "+1": -0.24, "0": 0.77}, "formation_energy_with_fermi_level_in_mid_gap_eV": 0.77, "growth_for_these_energies": {"favours_the_defect": "most", "chemical_potentials_from_elements_at_0_K_eV": {"O": -1.12}, "in_equilibrium_with": ["solid As₂O₃ from the Materials Project", "solid HfAs₂O₇ (structure by analogy)"]}, "opposite_growth": {"chemical_potentials_from_elements_at_0_K_eV": {"O": -1.1}, "in_equilibrium_with": ["O₂ gas at 1000 K and 1 bar"], "adds_to_formation_energy_eV": 0.02}, "capture_of_a_carrier": {"charge_before": 2, "captures": "electron", "zero_phonon_line_eV": 3.75, "relaxation_energy_eV": 2.19, "mean_phonon_energy_meV": null, "huang_rhys_factor": null, "classical_barrier_to_nonradiative_capture_eV": null, "emission_peak_if_radiative_eV": 1.56, "emission_width_at_300_K_eV": 0.88}}, "structure": {"cell": {"a": 17.928, "b": 4.88, "c": 17.132, "beta": 98.29}, "sites": [["Hf", "4e", 0, 0.2089, 0.25], ["As", "8f", 0.0029, 0.284, 0.6007], ["As", "8f", 0.125, 0.3014, 0.4823], ["As", "8f", 0.1425, 0.2919, 0.7741], ["As", "8f", 0.1953, 0.3327, 0.1364], ["O", "8f", 0.0355, 0.0245, 0.8559], ["O", "8f", 0.0458, 0.4593, 0.1542], ["O", "8f", 0.0672, 0.1385, 0.5476], ["O", "8f", 0.0687, 0.3878, 0.9718], ["O", "8f", 0.0898, 0.4639, 0.3072], ["O", "8f", 0.0984, 0.0259, 0.7276], ["O", "8f", 0.1955, 0.4354, 0.5558], ["O", "8f", 0.2021, 0.1931, 0.8572], ["O", "8f", 0.206, 0.4108, 0.7153]], "relaxed_in": "r²SCAN", "starting_structure": "a guess, made by putting other elements into another crystal's structure, and relaxing or resizing it with learned potentials"}, "ground_state": {"method": "r²SCAN", "program": "our DFT code", "energy_above_hull_meV_per_atom": 0, "magnetic_order": "none"}, "notes_on_the_results": {"notes": ["From another starting structure this defect rearranged the whole cell, so a lower form exists, its energies are upper limits, and its levels may be wrong.", "Charges from +2 to −2 were calculated, in a supercell of 108 atoms whose images lie 9.3 Å apart. There, at one mean-value k-point, away from Γ, VASP relaxed twelve defect structures with PBEsol, and then, with r²SCAN, the best at each charge that the defect held. A relaxation stops, often at its first step in the second functional, once it is predicted to gain under 4 meV more in the first or 8 meV in the second, and that gain is counted. One that runs out of steps may have up to 50 meV left. The size correction (after Kumagai and Oba) uses a static permittivity of 8.6 to 10.4 by axis. Of three sites it is on the one that is lowest at a charge of 0, by 0.56 and 1.48 eV in PBEsol. Its other charges were started only there, and on another site its levels may differ. Of the nine sites that O has, only three were calculated.", "Aligned by the mean electrostatic potential, HSE06's valence-band top lies 0.56 eV below r²SCAN's, and its conduction-band bottom 0.51 eV above r²SCAN's, whose gap is 4.08 eV with the supercell's settings. These values leave out spin–orbit coupling, which hardly changes the ground state's gap. Unless it is said below, a deep level stays put while those edges move, so its depth changes by that edge's shift.", "The level (+2/0) takes more than one electron at once (negative U), and there the charge +1 lies 0.19 eV higher.", "At a charge of 0, its nearest As (at first 1.67 Å away) moves about 0.1 Å inwards. At a charge of +2, one O atom nearby moves 1.6 Å, to lie between two empty sites, and then has 2 As at 1.70 to 1.95 Å, and 4 atoms have between them formed 2 As–O bonds of 1.78 to 2.12 Å. At a charge of −2, its nearest As (at first 1.67 Å away) moves about 0.15 Å inwards, and 4 atoms have between them formed 2 As–O bonds of 1.78 to 2.09 Å.", "At a charge of +2 the defect can capture an electron from the conduction-band bottom, which frees 3.75 eV. The atoms then rearrange, by 14.6 amu^½ Å in mass-weighted distance, and give 2.19 eV to phonons, so the emission peaks at 1.56 eV. Of that relaxation, 0.23 eV is the correction for the cell's size, mostly for the ions' polarisation beyond it. The motion and its forces are only those within the cell. An atom moves by 1.5 Å or more, so that distance is too long if a like site lies nearer. By the forces that set off that motion, the phonons' mean energy is 46 meV, and so the Huang–Rhys factor is 48. That makes the band 0.74 eV wide at half its height in the cold, and 0.88 eV at 300 K. The two states' parabolas cross 0.28 eV up, which is the classical barrier to capture without light. Any error in HSE06's gap passes into these energies. This capture is at the level (+2/+1), 1.40 eV above the valence-band top and 3.75 eV below the conduction-band bottom. That isn't among the levels above, since the state at a charge of +1 misses being stable by 0.19 eV where it comes nearest. In that state, with one unpaired electron and 82% of the atoms' spin on one As and three O, its nearest As (at first 1.67 Å away) moves about 0.15 Å outwards. One pair of parabolas doesn't describe so long a move, so the phonons' energy, the Huang–Rhys factor and the barrier can't be trusted. The electron is taken from its band's edge, though by this method it first traps itself in this crystal, by 1.23 eV, which would lower the zero-phonon line by as much. In our tests in GaN, this method's emission peaks were 0.15 to 0.9 eV too low.", "At a charge of −2, but for the move of the conduction-band bottom to HSE06's, electrons are bound hardly more deeply than in the perfect crystal, if at all, and may lie on the host. So that charge isn't counted. A separate search, for the crystal's doping limits, found this defect lower, with a formation energy at the valence-band top of 14.85 eV at a charge of −4, though perhaps on another site. So a stable charge or a level may be missing or wrong here. Whether a charge more negative than 0 is stable isn't known, since that turns on an energy that this method can't give.", "These numbers aren't settled, and are only for information. With the Fermi level at the valence-band top, the formation energy came out at 4.67 eV at a charge of −1 and 7.28 eV at −2. Counted from the valence-band top, the runs put the level (0/−2) at 3.26 eV.", "O₂ is taken as no richer than at 1000 K and 1 bar, and all else is at 0 K. With the Fermi level less than 0.82 eV above the valence-band top its energy is below zero, so it would form until it had pushed the Fermi level back.", "Only the nearest neighbours are listed, so longer bonds may be left out. HSE06 often makes so wide a gap too narrow, by a few tenths of an eV or, in the widest, by over 2 eV, so levels may lie further from one edge or both than is given, and one just inside the true gap may be missed. The edges' error also passes into the formation energies of charged states, and of those with a shallow or localised carrier.", "The remark that a lower form exists rests on a run at a charge of +4, beyond the charges that were calculated here. So a further charge may be stable, but that doesn't show a lower form at any of these."]}, "run_times": {"this_property": ["Our DFT code, HSE06 single point with band energies (54 atoms, 15 k-points, bands at 5 k-points): 4.8 min on 32 vCPUs (AMD EPYC).", "Our DFT code, r²SCAN single point with band energies (54 atoms, 36 k-points, bands at 4 k-points): 12 s on 16 vCPUs (AMD EPYC).", "Our DFT code, r²SCAN DFPT Γ-point phonons, permittivity and Born charges with their ground state (54 atoms, 15 k-points, further k-points of its own for the field's response): 7.5 min on 16 vCPUs (Intel Xeon).", "pydefect, finite-size charge corrections, 14 runs: 2 to 3 s each on 4 vCPUs, summing to 30 s.", "Its runs, timed or not, include those on the perfect crystal, and any on an element, but not those behind its hull of competing phases."]}}